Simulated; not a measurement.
{"formula": "LaScPd2", "space_group": "P4/mmm", "property": "electric field gradients and quadrupole couplings", "method": {"name": "r²SCAN", "program": "our DFT code", "known_error": "In our tests on 74 crystals, 83 quadrupole couplings of various elements lay typically 10% from the measured ones, and within 25% four times in five, though small ones can be far off."}, "notes": ["The gradients are for atoms at rest. Vzz is the tensor's principal value of largest size. A coupling is the size of eQVzz/h, for the isotope's tabulated quadrupole moment Q (Stone, IAEA, INDC(NDS)-0833, 2021).", "The gradient at Pd is what is left of large parts that cancel. In our repeats of gradients over 0.3 × 10²¹ V/m² that passed our other checks, our DFT code's and VASP's sizes differed by over a quarter at 3 of 36 sites of Pd and 12 of 55 of Pt."], "caution": "Some of these results are doubtful; see the notes after them.", "values": {"sites": {"La": {"Vzz_1e21_V_per_m2": -14.9, "asymmetry": 0.0, "isotope": "139La", "quadrupole_coupling_size_MHz": 74.4, "highest_NQR_line_MHz": 15.9}, "Sc": {"Vzz_1e21_V_per_m2": 2.03, "asymmetry": 0.0, "Vzz_axis": "along c", "isotope": "45Sc", "quadrupole_coupling_size_MHz": 10.8, "highest_NQR_line_MHz": 2.31}, "Pd": {"Vzz_1e21_V_per_m2": -1.75, "asymmetry": 0.0, "isotope": "105Pd", "quadrupole_coupling_size_MHz": 27.9, "highest_NQR_line_MHz": 8.36}}}, "structure": {"cell": {"a": 3.411, "c": 7.206}, "sites": [["La", "1a", 0, 0, 0], ["Sc", "1b", 0, 0, 0.5], ["Pd", "2h", 0.5, 0.5, 0.294]], "relaxed_in": "r²SCAN", "starting_structure": "a calculated one from the Alexandria database"}, "ground_state": {"method": "r²SCAN", "program": "our DFT code", "energy_above_hull_meV_per_atom": 72, "magnetic_order": "none"}, "notes_on_the_results": {"notes": ["At La and Pd, a coarser mesh of k-points may change the gradient by up to a quarter, or by 0.04 × 10²¹ V/m² where it is small."]}, "run_times": {"this_property": ["Our DFT code, r²SCAN single point with electric field gradients (4 atoms, 11,638 k-points): 18 s on 16 vCPUs (AMD EPYC).", "Our DFT code, r²SCAN single point with electric field gradients (4 atoms, 4,624 k-points): 26 s on 4 vCPUs (AMD EPYC).", "Together these used 6.5 vCPU-minutes."]}}